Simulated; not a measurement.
{"formula": "FeAu4", "space_group": "I4/mmm", "property": "magnetocrystalline anisotropy and orbital moments", "method": {"name": "r²SCAN with spin–orbit coupling, in the projected form, by second variation, summed by tetrahedra", "program": "dft", "known_error": "On 20 ferromagnetic metals in our tests, given their measured structures and orders, it had the measured easy direction for 16 and the anisotropy constant within a factor of two for 10, but another order can reverse its sign. r²SCAN has no unique form for spins that can tilt. On 60 random magnets with small cells, in the DFT code but with smearing, older PAW data and coarser k-meshes, the spin–orbit part in its multicollinear form, which we trust less, differed from the projected form's by a median of 21%, and had the other sign for 6. In the projected form, second variation came within 10% of self-consistent runs for 56 of the 58 of those that had both."}, "notes": ["The anisotropy field is 2K/M, the magnetic hardness is √(K/μ₀M²), and the bound on the energy product is for a coercivity as large as that field.", "With so heavy an element, second variation can be a third off a self-consistent result.", "The anisotropy is for 0 K, and includes the dipolar energy. We haven't tested the orbital moments against measurements.", "An element's sites are numbered as they come in the structure.", "The remaining notes are on the crystal's structure and ground state.", "r²SCAN puts the magnetic metals Cr, Fe and Co too low in energy beside many of their compounds, so one that has been made can seem unstable, most of all where that element is among its competing phases.", "r²SCAN can give a metal moments that are too large, or that the real one lacks, and can choose the wrong order."], "values": {"anisotropy_constant_MJ_per_m3": 0.73, "anisotropy_energy_meV_per_magnetic_atom": 0.38, "easy_axis": "c", "direction_is_clear_of_the_k_point_error": true, "anisotropy_field_T": 4.1, "magnetic_hardness_parameter": 2.14, "bound_on_the_energy_product_kJ_per_m3": 40, "spin_magnetisation_T": 0.45, "orbital_moments_μB": {"spins along c": {"Fe": 0.043, "Au2": 0.018}, "spins along a": {"Fe": 0.009, "Au2": 0.026}}}, "measured": ["Measured on FeAu4 (alloy, Fm-3m): saturation moment per atom 0.52 μB (saturation magnetisation at 5 K)."], "structure": {"cell": {"a": 2.872, "c": 20.126}, "sites": [["Fe", "2a", 0, 0, 0], ["Au", "4e", 0, 0, 0.1975], ["Au", "4e", 0, 0, 0.4096]], "relaxed_in": "r²SCAN", "starting_structure": "a calculated one from the Alexandria database"}, "ground_state": {"method": "r²SCAN", "program": "dft", "energy_above_hull_meV_per_atom": 31, "magnetic_order": "ferromagnetic"}, "notes_on_the_results": {"notes": ["Spin–orbit coupling is added to the collinear state by second variation. In r²SCAN the spin moments within atomic spheres are Fe 3.27 μB.", "The easy axis is c. Spins at right angles to it, along a, cost 0.376 meV per magnetic atom more, so K = 0.73 MJ/m³, to within about 0.08 from the k-points and how they are summed.", "In meV per magnetic atom, the energy along a less that along c is made of +0.52 from spin–orbit coupling in second variation with smearing, −0.03 from removing the smearing and −0.11 from the dipolar fields between the atoms (without a sample's shape). Half the change in each element's spin–orbit energy is Fe +0.58, Au −0.14. That splits what two elements cause together equally between them, and would add up to the first part if second order were exact.", "Orbital moments are means over a site's atoms, projected on orthogonalised (Löwdin) atomic orbitals, in second variation, and positive where parallel to the atom's spin.", "The dipolar part is summed over the spin density of the run without spin–orbit coupling. It leaves out each atom's field on itself, taking an atom to be all the points that lie nearest to it.", "In its projected form, r²SCAN sees the spin density only along the direction that is being tested, so a tilt of the spins away from that direction has no exchange field.", "The finest k-mesh has 18,225 points. The directions' energies are summed on it by tetrahedra, which have no smearing but converge more slowly with the k-mesh. The density, the spin and orbital moments and the elements' shares have a Gaussian smearing of 0.1 eV. The PAW data and the cutoff, of 561 eV, are the defaults of the DFT code."]}, "run_times": {"this_property": ["r²SCAN single point (5 atoms, 675 k-points, spin-polarised): 21 s on 4 vCPUs (Intel Xeon).", "NumPy and SciPy, dipolar sum over the spin density: 5 s on 4 vCPUs (Intel Xeon).", "r²SCAN single point with force-theorem magnetic anisotropy, continued from the converged state, 2 runs (5 atoms, 675 k-points, spin-polarised): 2.2 min (5,400-point k-mesh for the non-self-consistent bands) and 5.2 min (18,225-point k-mesh for the non-self-consistent bands) on 4 vCPUs (Intel Xeon).", "Together these used 31 vCPU-minutes."]}}